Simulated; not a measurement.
{"material": "Au(001) on B₂O₃(01−11) (trigonal boria structure)", "family": "metal films on oxides and halides", "design": {"metal": "Au(001)", "substrate": "B2O3(01-11)"}, "interface": "Au(001) on B₂O₃(01−11) (trigonal boria structure)", "metal_structure": "fcc", "model": "A clean film on a clean face, at 0 K. It is strained to a common cell with at least six of its atoms to a layer, and never to a smaller one or a multiple of that, even where the two lattices match, so it usually meets the face at many different sites. The work of adhesion is the work to part them, or twice the metal's surface energy if that is less. The contact angle follows from it by the Young–Dupré equation.", "method": "r²SCAN+rVV10 with PAW at 450 eV, in the DFT code. The learned potential PET-MAD searched for the face's reconstruction and the film's placing, and DFT relaxed the lowest that it found, with the ceramic's lower half held and the film's outer layers rigid. There is no dipole correction. Each material's crystal and surface energy, and an insulator's band edges, were calculated once beforehand, and aren't among this design's timed runs.", "check_against_measurements": {"summary": "The work of adhesion was compared with published wetting, mostly read at second hand (Harding 1970, Ogino 1973, Li 1992, Gladkikh 2015, and others). Nearly all is of liquid drops, whose works were divided by 0.78, the median ratio of the liquids' measured tensions to the calculated surface energies. On 46 pairs, changes were 0.73 J/m² off, against 0.84 for predicting none, but changes of substrate alone were no better than predicting none, and Fe, Co and Ni on silica came out about 1 J/m² too low. So the least change is supported only for a change of metal. A single contact angle, fitted to all pairs, does better, at 0.60. Pairs that reacted in the laboratory were left out, though some are allowed here, such as Ti on MgO. The angle was not scored, and the height and the barrier are unchecked. Three pairs that were found later, on Y₂O₃ and BaTiO₃, were missed by 0.4 to 0.6 J/m², and leave those figures nearly as they are. Only 16 of the listed crystals were compared, so the rest are unchecked, as are films of Sb, Bi and compounds.", "properties": {"work of adhesion": {"bar": "missed, with an error in a change of 0.73 J/m² where at most 0.45 was allowed, and 73% of signs right where 80% were needed", "least_change_taken_as_resolved": "0.8 J/m²"}}, "failed": {"a work of adhesion's change between two substrates": "an error in a change of 0.68 J/m², against a bar of 0.45 and 0.60 for predicting no change"}}, "work_of_adhesion_J_per_m2": 0.35, "work_to_part_J_per_m2": 0.35, "work_to_part_before_sides_relax_J_per_m2": 0.36, "work_to_part_by_PET_MAD_J_per_m2": 0.08, "given_back_as_sides_relax_J_per_m2": {"film": 0.0, "ceramic": 0.01}, "contact_angle_degrees": 139, "metal_surface_energy_J_per_m2": 1.39, "ceramic_surface_energy_mean_of_both_faces_J_per_m2": 0.57, "first_layer_above_highest_ceramic_atom_angstrom": 2.71, "first_layer_to_nearest_ceramic_atom": {"Au–O": {"least_angstrom": 2.83, "mean_angstrom": 3.3, "film_atoms": 9, "film_atoms_near_the_least": 3, "near_means_within_angstrom": 0.35}, "Au–B": {"least_angstrom": 3.44, "mean_angstrom": 3.69, "film_atoms": 9, "film_atoms_near_the_least": 6, "near_means_within_angstrom": 0.35}}, "in_the_top_angstrom_of_a_cell_of_the_bare_face": "4 O and 3 B", "area_angstrom2": 78.1, "film_principal_strains": [0.0643, -0.0297], "angle_as_laid_between_film_shortest_in_plane_bond_and_face_shortest_repeat_degrees": 0.0, "k_mesh": [3, 3, 1], "electron_barrier_with_HSE06_edges_eV": 3.67, "ceramic_HSE06_gap_on_its_mesh_eV": 8.53, "barrier_range_over_the_middle_atoms_eV": 0.32, "barrier_definition": "The bulk's HSE06 conduction edge, lined up on the electrostatic potential at the slab's middle atoms, less the slab's r²SCAN+rVV10 Fermi level. The range is the span of those atoms' line-ups. That span is between single sites of a thin, relaxed slab, and isn't the mean's error. In 173 test designs the innermost atoms alone moved the mean by at most about 0.25 eV.", "bulk_HSE06_and_r2SCAN_edges_seconds_on_16_CPUs": 144, "crystals": ["B₂O₃ is indexed in P3121, with a = 4.324 Å, c = 8.221 Å, as DFT relaxed it. It started from the Crystallography Open Database's entry 1510796, which PET-MAD relaxed first."], "structure_relaxed_by_PET_MAD": {"cell_angstrom": [[-8.648, 0.0, 0.0], [-2.162, -9.034, 0.0], [0.0, 0.0, 29.136]], "elements": ["O", "O", "B", "B", "O", "O", "O", "O", "B", "B", "O", "O", "B", "B", "O", "O", "B", "B", "O", "O", "B", "B", "O", "O", "O", "O", "B", "B", "O", "O", "O", "O", "B", "B", "O", "O", "O", "O", "B", "B", "O", "O", "B", "B", "O", "O", "B", "B", "O", "O", "B", "B", "O", "O", "O", "O", "B", "B", "O", "O", "O", "O", "B", "B", "O", "O", "O", "O", "B", "B", "O", "O", "B", "B", "O", "O", "B", "B", "O", "O", "B", "B", "O", "O", "O", "O", "B", "B", "O", "O", "Au", "Au", "Au", "Au", "Au", "Au", "Au", "Au", "Au", "Au", "Au", "Au", "Au", "Au", "Au", "Au", "Au", "Au", "Au", "Au", "Au", "Au", "Au", "Au", "Au", "Au", "Au", "Au", "Au", "Au", "Au", "Au", "Au", "Au", "Au", "Au"], "positions_angstrom": [[-4.714, -7.38, 5.5], [-9.038, -7.38, 5.5], [-4.133, -8.528, 5.929], [-8.457, -8.528, 5.929], [-6.943, -0.705, 5.776], [-2.619, -0.705, 5.776], [-6.168, -5.652, 6.043], [-1.844, -5.652, 6.043], [-5.274, -6.573, 6.46], [-9.598, -6.573, 6.46], [-3.696, -4.31, 6.381], [-8.02, -4.31, 6.381], [-6.655, -4.462, 6.436], [-2.331, -4.462, 6.436], [-3.024, -8.466, 6.755], [-7.348, -8.466, 6.755], [-4.484, -3.27, 6.763], [-8.808, -3.27, 6.763], [-5.856, -3.382, 6.752], [-1.533, -3.382, 6.752], [-7.208, -1.299, 6.985], [-2.884, -1.299, 6.985], [-3.982, -2.08, 7.182], [-8.306, -2.08, 7.182], [-4.968, -6.821, 7.79], [-9.291, -6.821, 7.79], [-3.332, -8.99, 7.98], [-7.656, -8.99, 7.98], [-6.537, -0.85, 8.108], [-2.213, -0.85, 8.108], [-6.629, -5.603, 8.932], [-2.305, -5.603, 8.932], [-5.557, -6.456, 8.971], [-9.881, -6.456, 8.971], [-2.628, -8.581, 9.068], [-6.951, -8.581, 9.068], [-3.997, -4.143, 9.532], [-8.321, -4.143, 9.532], [-7.285, -4.939, 9.93], [-2.962, -4.939, 9.93], [-5.85, -2.801, 9.938], [-1.526, -2.801, 9.938], [-4.488, -2.956, 9.995], [-8.811, -2.956, 9.995], [-4.977, -6.872, 10.154], [-9.301, -6.872, 10.154], [-6.648, -1.738, 10.265], [-2.325, -1.738, 10.266], [-8.011, -1.894, 10.337], [-3.687, -1.895, 10.338], [-2.926, -8.843, 10.386], [-7.249, -8.843, 10.386], [-6.143, -0.577, 10.791], [-1.82, -0.577, 10.79], [-6.949, -5.15, 11.244], [-2.622, -5.148, 11.242], [-5.528, -7.324, 11.33], [-9.851, -7.327, 11.329], [-6.581, -8.191, 11.386], [-2.258, -8.192, 11.385], [-4.347, -3.834, 12.244], [-8.675, -3.835, 12.237], [-3.312, -4.741, 12.329], [-7.643, -4.746, 12.33], [-4.936, -6.964, 12.524], [-9.259, -6.966, 12.522], [-6.119, -2.645, 13.223], [-1.8, -2.641, 13.205], [-5.018, -3.425, 13.375], [-9.347, -3.421, 13.366], [-7.996, -1.356, 13.674], [-3.674, -1.352, 13.667], [-6.622, -1.462, 13.655], [-2.301, -1.461, 13.647], [-7.33, -5.298, 13.548], [-2.99, -5.298, 13.544], [-4.474, -0.27, 13.956], [-0.149, -0.274, 13.959], [-5.836, -0.415, 14.024], [-1.512, -0.419, 14.028], [-5.232, -7.214, 13.844], [-9.563, -7.209, 13.84], [-6.149, -8.095, 14.297], [-10.474, -8.098, 14.295], [-4.753, -4.07, 14.568], [-9.089, -4.056, 14.565], [-4.079, -5.261, 14.381], [-8.42, -5.252, 14.385], [-4.633, -6.427, 14.818], [-8.987, -6.413, 14.818], [-7.401, -3.975, 17.543], [-10.295, -3.97, 17.515], [-10.061, -6.995, 17.504], [-9.809, -10.013, 17.495], [-13.172, -3.902, 17.538], [-12.942, -7.061, 17.502], [-12.698, -10.044, 17.49], [-7.167, -6.995, 17.531], [-15.578, -9.973, 17.506], [-6.094, -2.45, 19.543], [-8.975, -2.463, 19.532], [-8.741, -5.486, 19.528], [-8.505, -8.494, 19.528], [-11.853, -2.463, 19.55], [-11.627, -5.494, 19.497], [-11.382, -8.497, 19.509], [-14.487, -5.48, 19.514], [-14.259, -8.497, 19.539], [-7.421, -3.967, 21.586], [-10.303, -3.967, 21.586], [-10.063, -6.978, 21.586], [-9.823, -9.99, 21.586], [-13.186, -3.967, 21.586], [-12.946, -6.978, 21.586], [-12.705, -9.99, 21.586], [-7.18, -6.978, 21.586], [-15.588, -9.99, 21.586], [-6.099, -2.461, 23.636], [-8.982, -2.461, 23.636], [-8.742, -5.472, 23.636], [-8.502, -8.484, 23.636], [-11.864, -2.461, 23.636], [-11.624, -5.472, 23.636], [-11.384, -8.484, 23.636], [-14.507, -5.472, 23.636], [-14.267, -8.484, 23.636]]}, "structure_relaxed_by_DFT": {"cell_angstrom": [[-8.648, 0.0, 0.0], [-2.162, -9.034, 0.0], [0.0, 0.0, 29.136]], "elements": ["O", "O", "B", "B", "O", "O", "O", "O", "B", "B", "O", "O", "B", "B", "O", "O", "B", "B", "O", "O", "B", "B", "O", "O", "O", "O", "B", "B", "O", "O", "O", "O", "B", "B", "O", "O", "O", "O", "B", "B", "O", "O", "B", "B", "O", "O", "B", "B", "O", "O", "B", "B", "O", "O", "O", "O", "B", "B", "O", "O", "O", "O", "B", "B", "O", "O", "O", "O", "B", "B", "O", "O", "B", "B", "O", "O", "B", "B", "O", "O", "B", "B", "O", "O", "O", "O", "B", "B", "O", "O", "Au", "Au", "Au", "Au", "Au", "Au", "Au", "Au", "Au", "Au", "Au", "Au", "Au", "Au", "Au", "Au", "Au", "Au", "Au", "Au", "Au", "Au", "Au", "Au", "Au", "Au", "Au", "Au", "Au", "Au", "Au", "Au", "Au", "Au", "Au", "Au"], "positions_angstrom": [[-4.714, -7.38, 5.5], [-9.038, -7.38, 5.5], [-4.133, -8.528, 5.929], [-8.457, -8.528, 5.929], [-6.943, -0.705, 5.776], [-2.619, -0.705, 5.776], [-6.168, -5.652, 6.043], [-1.844, -5.652, 6.043], [-5.274, -6.573, 6.46], [-9.598, -6.573, 6.46], [-3.696, -4.31, 6.381], [-8.02, -4.31, 6.381], [-6.655, -4.462, 6.436], [-2.331, -4.462, 6.436], [-3.024, -8.466, 6.755], [-7.348, -8.466, 6.755], [-4.484, -3.27, 6.763], [-8.808, -3.27, 6.763], [-5.856, -3.382, 6.752], [-1.533, -3.382, 6.752], [-7.208, -1.299, 6.985], [-2.884, -1.299, 6.985], [-3.982, -2.08, 7.182], [-8.306, -2.08, 7.182], [-4.968, -6.821, 7.79], [-9.291, -6.821, 7.79], [-3.332, -8.99, 7.98], [-7.656, -8.99, 7.98], [-6.537, -0.85, 8.108], [-2.213, -0.85, 8.108], [-6.629, -5.603, 8.932], [-2.305, -5.603, 8.932], [-5.557, -6.456, 8.971], [-9.881, -6.456, 8.971], [-2.628, -8.581, 9.068], [-6.951, -8.581, 9.068], [-3.997, -4.143, 9.532], [-8.321, -4.143, 9.532], [-7.285, -4.939, 9.93], [-2.962, -4.939, 9.93], [-5.85, -2.801, 9.938], [-1.526, -2.801, 9.938], [-4.488, -2.956, 9.995], [-8.811, -2.956, 9.995], [-4.977, -6.872, 10.154], [-9.301, -6.872, 10.154], [-6.648, -1.737, 10.275], [-2.324, -1.737, 10.275], [-8.013, -1.887, 10.322], [-3.689, -1.887, 10.321], [-2.929, -8.834, 10.394], [-7.252, -8.834, 10.394], [-6.144, -0.574, 10.789], [-1.82, -0.574, 10.789], [-6.944, -5.156, 11.239], [-2.617, -5.154, 11.237], [-5.531, -7.308, 11.339], [-9.853, -7.309, 11.339], [-6.589, -8.175, 11.386], [-2.266, -8.174, 11.386], [-4.334, -3.827, 12.223], [-8.661, -3.829, 12.225], [-3.299, -4.733, 12.333], [-7.628, -4.738, 12.337], [-4.935, -6.943, 12.519], [-9.257, -6.944, 12.518], [-6.111, -2.624, 13.18], [-1.789, -2.623, 13.177], [-5.008, -3.401, 13.356], [-9.334, -3.401, 13.358], [-7.994, -1.35, 13.674], [-3.671, -1.352, 13.678], [-6.619, -1.456, 13.655], [-2.297, -1.458, 13.656], [-7.31, -5.276, 13.556], [-2.977, -5.274, 13.549], [-4.469, -0.266, 13.979], [-0.146, -0.266, 13.975], [-5.834, -0.414, 14.042], [-1.511, -0.416, 14.044], [-5.234, -7.191, 13.847], [-9.562, -7.187, 13.847], [-6.145, -8.084, 14.284], [-10.473, -8.083, 14.28], [-4.745, -4.03, 14.547], [-9.074, -4.023, 14.553], [-4.072, -5.228, 14.388], [-8.404, -5.223, 14.4], [-4.647, -6.392, 14.803], [-8.988, -6.386, 14.807], [-7.415, -3.976, 17.516], [-10.318, -3.955, 17.508], [-10.071, -7.007, 17.526], [-9.82, -10.019, 17.489], [-13.188, -3.92, 17.536], [-12.938, -7.034, 17.536], [-12.705, -10.015, 17.483], [-7.172, -6.993, 17.531], [-15.589, -9.983, 17.495], [-6.101, -2.457, 19.495], [-8.977, -2.471, 19.489], [-8.745, -5.478, 19.482], [-8.506, -8.498, 19.487], [-11.856, -2.454, 19.5], [-11.626, -5.479, 19.477], [-11.382, -8.512, 19.491], [-14.499, -5.478, 19.484], [-14.27, -8.504, 19.498], [-7.418, -3.974, 21.486], [-10.301, -3.974, 21.486], [-10.061, -6.986, 21.486], [-9.821, -9.997, 21.486], [-13.184, -3.974, 21.486], [-12.943, -6.986, 21.486], [-12.703, -9.997, 21.486], [-7.178, -6.986, 21.486], [-15.586, -9.997, 21.486], [-6.097, -2.469, 23.536], [-8.98, -2.469, 23.536], [-8.74, -5.48, 23.536], [-8.499, -8.491, 23.536], [-11.862, -2.469, 23.536], [-11.622, -5.48, 23.536], [-11.382, -8.491, 23.536], [-14.505, -5.48, 23.536], [-14.264, -8.491, 23.536]]}, "run_times": ["search of a film's placings with PET-MAD (126 atoms): 85 s on 16 vCPUs (AMD EPYC).", "r²SCAN+rVV10 relaxation of a slab, 5 runs (36 to 126 atoms): 39 to 149 s each on 16 vCPUs (AMD EPYC).", "r²SCAN+rVV10 levels of a slab (126 atoms): 56 s on 16 vCPUs (AMD EPYC)."]}